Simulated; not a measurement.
{"formula": "Sr2FeTaO6", "space_group": "P2_1/c", "property": "surface energy and band edges", "of": {"face": "(1 0 -1)", "termination": "2 O, with O at 1.06 Å beneath it as cut"}, "method": {"name": "r²SCAN+U (U = 2.5 eV on Fe) on a slab, with HSE06 for the band edges that are marked so", "program": "dft", "known_error": "Magnets with a gap are untested, and on ten faces of other crystals ionisation energies were on average 0.8 eV too low in r²SCAN and 0.4 eV off in HSE06, and up to 1.7 and 1.1 too low. No slab in those tests had a U."}, "notes": ["The slab was started in the crystal's magnetic order, and no other was tried at the face.", "The band edges are the crystal's own, and leave out the face's states in the gap.", "The moments are sizes, for each element's outermost atoms, however deep those lie. Each is within a sphere whose radius is about 0.4 of its atom's shortest bond, so a change in that bond at the face changes the value by that alone.", "The cut parts a slightly buckled plane of atoms, and a face that ends in the whole plane can have very different values.", "The cut breaks 27.0 Sr–O (2.56 to 3.08 Å), 4.5 Fe–O (2.02 Å) and 4.5 Ta–O (1.98 Å) bonds per nm², for the two new faces together.", "With a U, the d or f electrons at a face may have several states, and no other was sought.", "The slab is bare and stoichiometric. A learned potential (PET-OMat) chose its cut and starting positions, from which r²SCAN+U relaxed it, with its middle held. A reconstruction may have been missed.", "The values leave out spin–orbit coupling.", "The remaining notes are on the crystal's structure and ground state.", "In our tests on oxides, the gap in r²SCAN with a U missed measured ones by 0.5 eV on average, and was about as often too wide as too narrow.", "r²SCAN+U can choose the wrong magnetic order, or give one to a crystal that really has none."], "caution": "Some of these results are doubtful; see the notes after them.", "structure": {"cell": {"a": 5.634, "b": 5.613, "c": 9.724, "beta": 125.41}, "sites": [["Sr", "4e", 0.2473, 0.0087, 0.7497], ["Fe", "2a", 0, 0, 0], ["Ta", "2d", 0.5, 0, 0.5], ["O", "4e", 0.2141, 0.2343, 0.4748], ["O", "4e", 0.2408, 0.7386, 0.4746], ["O", "4e", 0.3012, 0.0034, 0.2525]], "relaxed_in": "r²SCAN+U (U = 2.5 eV on Fe)", "starting_structure": "a calculated one from the Materials Project", "slab": {"atoms": 120, "thickness_A": 16.9, "surface_cell": {"a": 5.61, "b": 15.85, "gamma": 90.0}}}, "values": {"surface_energy_J_per_m2": 1.41, "ionisation_energy_eV": 6.47, "electron_affinity_eV": 3.78, "ionisation_energy_hse06_eV": 7.16, "electron_affinity_hse06_eV": 3.51, "gap_at_face_eV": 2.09, "filled_surface_states_above_valence_top_eV": 0.59, "tensile_surface_stress_averaged_over_directions_N_per_m": 0.8, "outer_atoms_move_out_from_slab_middle_A": {"O": -0.33}, "moment_within_spheres_of_topmost_atoms_μB": {"Fe": 3.66}, "their_moment_within_spheres_in_the_crystal_μB": {"Fe": 4.03}}, "ground_state": {"method": "r²SCAN+U", "program": "dft", "energy_above_hull_meV_per_atom": 0, "magnetic_order": "antiferromagnetic"}, "notes_on_the_results": {"notes": ["The surface stress isn't converged with thickness: a thinner slab gives 0.2 N/m.", "Another cut of this face gives 1.41 J/m²."]}, "run_times": {"this_property": ["The learned potential PET-OMat, first guess at the structure, which DFT may not use (40 atoms): 13 s on 4 vCPUs (AMD EPYC).", "The learned potential PET-OMat, screening and relaxations of candidate slabs, 5 runs: from 98 s (at most 96 atoms, 1 face) to 7.8 min (at most 200 atoms, 9 faces) on 16 vCPUs (Intel Xeon), summing to 17 min.", "r²SCAN+U single point, 19 runs (spin-polarised): from 28 s (40 atoms, 32 k-points) to 4.4 min (120 atoms, 8 k-points, cell with vacuum) on 16 vCPUs (AMD EPYC), summing to 40 min.", "r²SCAN+U relaxation in a fixed cell, 10 runs (spin-polarised, cell with vacuum): from 1.8 min (80 atoms, 4 k-points, 7 steps) to 6.9 min (120 atoms, 6 k-points, 9 steps) on 16 vCPUs (AMD EPYC), summing to 37 min.", "r²SCAN+U single point with band energies, 6 runs (spin-polarised): from 16 s (40 atoms, 18 k-points, bands at 1 k-point) to 10 min (120 atoms, 8 k-points, bands at 18 k-points, cell with vacuum) on 16 vCPUs (AMD EPYC), summing to 45 min.", "HSE06 single point with band energies (40 atoms, 18 k-points, bands at 2 k-points, spin-polarised): 98 s on 32 vCPUs (AMD EPYC).", "HSE06 single point, 5 runs (80 atoms, spin-polarised, cell with vacuum): from 51 min (3 k-points) to 1.7 h (4 k-points) on 32 vCPUs (AMD EPYC), summing to 6.5 h.", "Together these used 246 vCPU-hours.", "These runs were for 5 cuts of its faces together."]}}